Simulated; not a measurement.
{"formula": "ZrRhPtAu", "space_group": "Pmmm", "property": "Bader charges", "method": {"name": "r²SCAN, with Bader's analysis of the density", "program": "our DFT code", "known_error": "In our tests on over 100 crystals, our DFT code's and VASP's mean charges of an element differed by 0.01 e in the median, and by about 0.3 e at most, in perchlorates, where our DFT code's match a calculation with all the electrons."}, "notes": ["A Bader charge is not an oxidation state: in a salt it's usually smaller, and in an alloy it also counts how the atoms share the space.", "Our own script averages the atoms' charges, and gives any maximum of the density on a bond between two like atoms of a non-metal or metalloid to those atoms.", "Electrons between the atoms, as in an electride, count as an atom's unless the density has a maximum there.", "The values leave out spin–orbit coupling."], "structure": {"cell": {"a": 3.84, "b": 4.057, "c": 4.205}, "sites": [["Zr", "1a", 0, 0, 0], ["Rh", "1f", 0.5, 0.5, 0], ["Pt", "1d", 0.5, 0, 0.5], ["Au", "1g", 0, 0.5, 0.5]], "relaxed_in": "r²SCAN", "starting_structure": "a calculated one from the Alexandria database"}, "values": {"mean_charges_e": {"Zr": 1.88, "Rh": -0.47, "Pt": -0.81, "Au": -0.59}, "mean_basin_volumes_Å3": {"Zr": 12.0, "Rh": 16.6, "Pt": 18.8, "Au": 18.1}}, "ground_state": {"method": "r²SCAN", "program": "our DFT code", "energy_above_hull_meV_per_atom": 1, "magnetic_order": "none"}, "run_times": {"this_property": ["Our DFT code, r²SCAN single point with Bader charges (4 atoms, 3,168 k-points): 33 s on 4 vCPUs (AMD EPYC)."]}}